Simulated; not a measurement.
{"property": "formation energy and charge levels of a defect in a 2D semiconductor or insulator", "host": "monolayer WS₂ (2H)", "formula": "WS2", "defect": "an interstitial of Be inside the layer", "symbol": "Be_i", "series": ["Interstitials in monolayer WS₂, with what is put in changing", "Monolayers with Be as an interstitial, with the host changing"], "method": "Plane-wave PAW DFT in our DFT code, on a free-standing monolayer that repeats only in its plane, with no symmetry and no vibrations. r²SCAN+rVV10 made 92 rough relaxations in a cell of 48 sites at one k-point, from different sites, remade bonds, random moves and net spins, and from the lowest neutral shapes among 120 relaxations in a learned potential. The search had no starts from the learned potential PET-MAD. In 3,051 other cases its starts gave a neutral form over 0.1 eV (4% of a typical gap) below the other first starts' in 1.0%, and such a form of another defect in 2.4%. That test covered only neutral states. r²SCAN+rVV10 relaxed the lowest few at each charge in the main cell of 108 sites at Γ, and HSE06, which has no dispersion here, relaxed the lowest few of those, and each charge's shape at the next. r²SCAN+rVV10 also tried HSE06's lowest. rev-vdW-DF2 relaxed only r²SCAN+rVV10's lowest, or failing that HSE06's. Each of these three functionals has its own lattice, which is held. Forces were brought under 0.025 eV/Å. The charges from −2 to +2 were tried. The screened hybrid is a single point on HSE06's structure. It is r²SCAN with a share of exact exchange that follows the sheet's calculated screening, from 7% at short range to 100% at long range. Spin–orbit coupling is only in the values that name it, which are single points with any moment along the normal. Each listed charge's lowest state in the main cell was tested by our DFT code's search for lower electronic states. A charged cell is corrected to a lone defect by our own form of the dielectric-slab correction (after Komsa and others, Phys. Rev. X 4, 031044), with r²SCAN+rVV10's static polarisabilities and the far atoms' potentials. The large cell has 243 sites.", "lab_check_and_known_error": "This kind missed its lab check for levels, sites and ionisation energies, and passed it for the type of doping. The levels were measured by tunnelling in Mo and W dichalcogenides on substrates, while these sheets are free, and are themselves uncertain by 0.1 to 0.35 eV. With spin–orbit shifts added, HSE06's one-electron levels missed 21 measured depths by 0.30 eV on average (14% of the gap, against a mark of 10%), mostly by being shallower, and ordered 87% of clearly different pairs rightly. Its charge transition levels missed 12 by 0.29 eV (15%), the screened hybrid's by 0.27 (14%), and both ordered only 55% rightly. HSE06 had the measured type of doping in 24 of 26 cases, and the site, shape or spin in 10 of 14, some of them measured on thicker crystals, and two hosts' ionisation energies missed by 3% on average. Before doubtful measurements were set aside those were 25 of 29, 10 of 15 and, for three hosts, 6%. No formation energy was checked against a measurement. In r²SCAN+rVV10, and mostly in Mo and W dichalcogenides, a cell about twice as large moved formation energies and levels by 0.02 eV on average (under 1% of the mean energy or gap), though a shallow carrier's can move by 0.2. In that functional VASP repeated 49 formation energies to 0.02 eV on average (0.7% of their mean size), and 99 levels to under 0.01 eV (0.3% of the gap). In 59 cases from across this kind, a search with three times the starts found an HSE06 state that was over 0.1 eV lower (4% of a typical gap) at 10 of 195 charges, by up to 0.85 eV, though at none in a Mo or W dichalcogenide.", "definitions": "A defect counts as named while its guests stay near their sites and no other atom leaves its own by most of a bond. Other defects of the same atoms, such as swaps, weren't searched in full. Charge transition levels are thermodynamic, between the lowest shapes and spins found at each charge, and include the weakly screened energy of charging a sheet in vacuum. Of the band gaps, only the screened hybrid's and G₀W₀'s have that energy too, so a level just beyond another method's edge (a negative depth) can be inside a free sheet's gap. The screened hybrid's depths can be a few tenths of an eV too large, as its gap is mostly wider than G₀W₀'s and lacks spin–orbit coupling. A substrate or a dielectric would narrow the gap, and make donors and acceptors shallower. A carrier spreads over the cell if its mean weight on the outer half of the atoms is over 60% of that on all. A charge that is only such a carrier isn't counted, and a method that doesn't hold a charge has no value for its levels. A defect that is positive at mid-gap acts as a donor, and one that is negative as an acceptor, while a neutral one may still be a deep trap. There two charges are given where a level lies within 0.1 eV, and a neutral defect's spread carrier counts as given up. The screening length is 2π times the in-plane polarisability. One-electron levels are Kohn–Sham eigenvalues above that method's valence band, aligned by the far atoms with no charge correction. They're among the ten bands on either side of the last filled one, less those that spread over the cell. Without spin or spin–orbit coupling each holds two electrons. HSE06's solid reservoirs have r²SCAN+rVV10's cells, which are scaled to its own minimum unless they hold layers, chains or molecules. In a limit that is rich in one of the host's elements, the monolayer sets the other's, and no further compound is considered. A method in which the monolayer is unstable against its elements has no such limits. Heights count from the bent sheet, and nearest atoms are in Å from the defect's middle, with z along the normal. Moments are Hirshfeld's. A small v is a vacancy.", "notes": ["In HSE06 and r²SCAN+rVV10 neutral Be_i is metastable, since the same atoms are lower as another defect, which is described at the end. No barrier between them was calculated, and no other neutral value is of that form.", "At the charge +2 the atoms ended in HSE06 as another defect than when neutral, or didn't settle, so the levels and the stable charges leave it out.", "At the charge +1 the atoms ended in HSE06 as another defect than when neutral, or didn't settle, so the levels and the stable charges leave it out.", "In HSE06 the charge -1 is stable over less than 0.15 eV, which is within the method's error."], "host_values": {"lattice_constants_Å": {"HSE06": [3.159], "r²SCAN+rVV10": [3.17], "rev-vdW-DF2": [3.173]}, "bonds_in_HSE06_Å": {"W–S": [2.4]}, "band_gap_eV": {"HSE06": 2.36, "screened hybrid": 2.93, "r²SCAN+rVV10": 1.97, "rev-vdW-DF2": 1.86, "r²SCAN+rVV10 with spin–orbit coupling": 1.71, "G₀W₀ from r²SCAN, on HSE06's structure": 2.7}, "valence_band_from_the_vacuum_eV": {"HSE06": -6.11, "screened hybrid": -6.43, "r²SCAN+rVV10": -5.95, "rev-vdW-DF2": -5.93, "r²SCAN+rVV10 with spin–orbit coupling": -5.72}, "static_screening_length_in_r²SCAN+rVV10_Å": 37.7, "formation_energy_eV_per_formula_unit": {"HSE06": -2.74, "r²SCAN+rVV10": -2.55, "rev-vdW-DF2": -2.49}}, "formation_energy_when_neutral_eV": {"caution": "Some of these results are doubtful; see the notes after them.", "from hcp Be": {"HSE06": 3.53, "r²SCAN+rVV10": 3.45, "rev-vdW-DF2": 3.4, "r²SCAN+rVV10 in the large cell": 3.49}, "notes_on_the_results": {"caution": ["At the charge 0 the same atoms were 0.7 eV lower as another defect, in HSE06, which isn't counted."]}}, "energy_released_as_the_free_neutral_atom_joins_the_sheet_eV": {"HSE06": 0.16, "r²SCAN+rVV10": 0.43, "rev-vdW-DF2": 0.22, "r²SCAN+rVV10 in the large cell": 0.4}, "charge_with_the_Fermi_level_at_mid_gap": {}, "charges_stable_within_the_gap": {"HSE06": [0, -1], "screened hybrid": [0, -1]}, "charge_transition_levels": [{"transition": "(0/-1)", "caution": "Some of these results are doubtful; see the notes after them.", "from_the_vacuum_eV": {"HSE06": -3.76, "screened hybrid": -3.76, "r²SCAN+rVV10": -3.84, "rev-vdW-DF2": -4.0, "r²SCAN+rVV10 with spin–orbit coupling": -3.89, "r²SCAN+rVV10 in the large cell": -3.83}, "above_the_valence_band_eV": {"HSE06": 2.35, "screened hybrid": 2.67, "r²SCAN+rVV10": 2.11, "rev-vdW-DF2": 1.93, "r²SCAN+rVV10 with spin–orbit coupling": 1.83, "r²SCAN+rVV10 in the large cell": 2.12}, "below_the_conduction_band_eV": {"HSE06": 0.01, "screened hybrid": 0.26, "r²SCAN+rVV10": -0.14, "rev-vdW-DF2": -0.06, "r²SCAN+rVV10 with spin–orbit coupling": -0.12, "r²SCAN+rVV10 in the large cell": -0.15}, "notes_on_the_results": {"caution": ["At the charge 0 the same atoms were 0.7 eV lower as another defect, in HSE06, which isn't counted. At the charge -1 the same atoms were 0.3 eV lower as another defect, in r²SCAN+rVV10's rough search, which isn't counted."]}}, {"transition": "(-1/-2)", "caution": "Some of these results are doubtful; see the notes after them.", "from_the_vacuum_eV": {"HSE06": -3.42, "screened hybrid": -3.32, "r²SCAN+rVV10": -3.24, "rev-vdW-DF2": -3.28, "r²SCAN+rVV10 with spin–orbit coupling": -3.2, "r²SCAN+rVV10 in the large cell": -3.3}, "above_the_valence_band_eV": {"HSE06": 2.69, "screened hybrid": 3.11, "r²SCAN+rVV10": 2.71, "rev-vdW-DF2": 2.65, "r²SCAN+rVV10 with spin–orbit coupling": 2.53, "r²SCAN+rVV10 in the large cell": 2.65}, "below_the_conduction_band_eV": {"HSE06": -0.33, "screened hybrid": -0.19, "r²SCAN+rVV10": -0.74, "rev-vdW-DF2": -0.78, "r²SCAN+rVV10 with spin–orbit coupling": -0.81, "r²SCAN+rVV10 in the large cell": -0.68}, "notes_on_the_results": {"caution": ["At the charge -1 the same atoms were 0.3 eV lower as another defect, in r²SCAN+rVV10's rough search, which isn't counted."]}}], "agreement_of_the_methods": "HSE06, r²SCAN+rVV10 and rev-vdW-DF2 agree on the sign of the formation energy from the elements, and span 0.13 eV, or 4% of the largest. From the vacuum, the 4 functionals' (0/-1) levels span 0.24 eV, or 10% of HSE06's gap. From the vacuum, the 4 functionals' (-1/-2) levels span 0.18 eV, or 8% of HSE06's gap.", "states": [{"charge": 0, "method": "HSE06", "net_spin_μB": 2, "structure": "One Be lies 1.35 Å from the sheet's middle plane, in a hollow, with 3 S at 1.96 Å and 3 W at 2.42 Å.", "largest_moments_μB": ["W 0.48", "W 0.48", "W 0.48"], "Bader_charges_e": ["Be +1.55"], "one_electron_levels_in_the_gap_eV": {"HSE06": ["1.26 (×2): up, filled, 64% on W, 32% on S", "2.33: up, empty, 50% on W, 40% on S, 10% on Be", "0.09: down, filled, 57% on W, 37% on S, 6% on Be", "2.25 (×2): down, empty, 71% on W, 27% on S"], "r²SCAN+rVV10 with spin–orbit coupling": ["1.01: filled", "1.22: filled", "1.49: empty", "1.61: empty", "1.64 (×2): empty", "1.67: empty"]}, "nearest_atoms": ["Be 0.00 0.00 1.44", "S -1.67 0.97 1.72", "S 0.00 -1.93 1.72", "S 1.68 0.97 1.72", "W -1.75 -1.01 0.11", "W 1.75 -1.01 0.11", "W 0.00 2.02 0.11", "S -1.54 0.89 -1.40", "S 0.00 -1.78 -1.40", "S 1.54 0.89 -1.40"], "next_states_found": [{"higher_by_eV": {"HSE06": 0.15}, "net_spin_μB": 0, "structure": "One Be lies 1.38 Å from the sheet's middle plane, in a hollow, with 3 S at 1.95 Å and 3 W at 2.42 (×2) and 2.45 Å. Its moments are opposed (a broken-symmetry state), so this isn't a true gap between multiplets."}]}, {"charge": -1, "method": "HSE06", "net_spin_μB": 1, "structure": "One Be lies 0.99 Å from the sheet's middle plane, in a hollow, with 3 S at 1.97 (×2) and 2.05 Å and 3 W at 2.29 and 2.31 (×2) Å.", "largest_moments_μB": ["W 0.33", "W 0.33", "W 0.06"], "Bader_charges_e": ["Be +1.54"], "one_electron_levels_in_the_gap_eV": {"HSE06": ["1.22: up, filled, 63% on W, 32% on S, 6% on Be", "1.26: up, filled, 62% on W, 32% on S, 7% on Be", "0.20: down, filled, 55% on W, 38% on S, 7% on Be", "1.45: down, filled, 62% on W, 31% on S, 7% on Be", "2.14: down, empty, 66% on W, 30% on S"], "r²SCAN+rVV10 with spin–orbit coupling": ["1.04: filled", "1.26 (×2): filled", "1.56: empty"]}, "charge_correction_eV": 0.77, "nearest_atoms": ["Be 0.00 0.00 -1.08", "S -1.59 0.98 -1.69", "S 0.06 -1.87 -1.69", "S 1.70 0.98 -1.67", "W -1.81 -1.04 -0.13", "W 1.85 -0.98 -0.11", "W 0.08 2.09 -0.11", "S -1.47 0.89 1.36", "S 0.04 -1.72 1.36", "S 1.61 0.93 1.41"], "next_states_found": [{"higher_by_eV": {"HSE06": 0.14}, "net_spin_μB": 1, "structure": "One Be lies in the sheet's middle plane, in a hollow, with 3 W at 2.07 and 2.19 (×2) Å and 4 S at 2.23 Å."}]}, {"charge": -2, "method": "HSE06", "net_spin_μB": 0, "structure": "One Be lies in the sheet's middle plane, in a hollow, with 3 W at 2.17 Å and 6 S at 2.32 Å.", "Bader_charges_e": ["Be +1.60"], "one_electron_levels_in_the_gap_eV": {"HSE06": ["0.61: filled, 56% on W, 40% on S", "0.96 (×2): filled, 58% on W, 32% on S, 10% on Be"], "r²SCAN+rVV10 with spin–orbit coupling": ["0.49 (×2): filled", "0.67 (×2): filled", "0.90 (×2): filled"]}, "charge_correction_eV": 3.14, "nearest_atoms": ["Be 0.00 0.00 -0.01", "W 1.88 -1.08 0.00", "W -1.88 -1.09 0.00", "W 0.00 2.17 0.00", "S 0.00 -1.79 -1.48", "S 1.55 0.90 -1.48", "S -1.55 0.90 -1.48", "S 1.55 0.90 1.47", "S 0.00 -1.79 1.47", "S -1.55 0.90 1.47", "W 3.16 1.82 0.00", "W 0.00 -3.65 0.00", "W -3.16 1.82 0.00"]}], "lowest_neutral_shapes_of_the_search": [{"method": "r²SCAN+rVV10, roughly, in the small cell", "above_the_lowest_eV": 0.0, "net_spin_μB": 2, "structure": "One Be lies 1.38 Å from the sheet's middle plane, in a hollow, with 3 S at 1.95 Å and 3 W at 2.44 Å."}, {"method": "r²SCAN+rVV10, roughly, in the small cell", "above_the_lowest_eV": 0.85, "net_spin_μB": 0, "structure": "One Be lies in the sheet's middle plane, in a hollow, with 3 W at 2.00 and 2.19 (×2) Å and 4 S at 2.17 (×2) and 2.19 (×2) Å. Of the host's atoms, these have drawn together: W–W from 3.17 to 2.82 Å (×2)."}], "the_same_neutral_atoms_as_another_defect": {"lower_by_eV": {"HSE06": 0.73, "r²SCAN+rVV10": 0.65}, "method": "HSE06", "net_spin_μB": 0, "structure": "One Be lies 0.36 Å beyond the sheet's outer plane of atoms, in a hollow, with 3 S at 1.91 and 2.09 (×2) Å and 1 W at 2.25 Å. Of the host's atoms, these have drawn apart: S–W from 2.40 to 3.41 Å."}, "run_times": ["r²SCAN+rVV10 single point in our DFT code (48 atoms): 13 s on 4 vCPUs (AMD EPYC).", "r²SCAN+rVV10 rough relaxations of the search, up to eight in turn, in our DFT code, 19 runs (49 atoms): 66 to 1,520 s each on 4 vCPUs (AMD EPYC 9755).", "relaxations with a learned potential, and not DFT (49 atoms): 4 s on one shared H100.", "r²SCAN+rVV10 single point in our DFT code, 7 runs (108 to 109 atoms): 21 to 145 s each on 16 vCPUs (AMD EPYC, AMD EPYC 9755).", "r²SCAN+rVV10 relaxation in our DFT code, 10 runs (109 atoms): 67 to 307 s each on 16 vCPUs (AMD EPYC 9755).", "HSE06 single point in our DFT code (108 atoms): 15 s on one H200.", "HSE06 relaxation in our DFT code, 15 runs (109 atoms): 12 to 34 s each on one H100.", "r²SCAN+rVV10 search for a lower electronic state in our DFT code, 7 runs (109 atoms): 250 to 1,418 s each on 16 vCPUs (AMD EPYC 9755, Intel Xeon 6975P-C).", "HSE06 search for a lower electronic state in our DFT code, 6 runs (109 atoms): 30 to 42 s each on one H100.", "screened hybrid single point in our DFT code (108 atoms): 20 s on one H200.", "screened hybrid single point with a search for a lower electronic state in our DFT code, 5 runs (109 atoms): 35 to 91 s each on one H100.", "rev-vdW-DF2 single point in our DFT code (108 atoms): 19 s on 16 vCPUs (AMD EPYC).", "rev-vdW-DF2 relaxation with a search for a lower electronic state in our DFT code, 5 runs (109 atoms): 90 to 275 s each on 16 vCPUs (AMD EPYC 9755, Intel Xeon 6975P-C, Intel Xeon Platinum 8488C).", "r²SCAN+rVV10 spin–orbit single point in our DFT code (108 atoms): 9 s on one H200.", "r²SCAN+rVV10 spin–orbit single point with a search for a lower electronic state in our DFT code, 5 runs (109 atoms): 17 to 84 s each on one H100.", "r²SCAN+rVV10 single point in our DFT code (243 atoms): 12 s on one H100.", "r²SCAN+rVV10 relaxation in our DFT code, 5 runs (244 atoms): 15 to 28 s each on one H100."]}